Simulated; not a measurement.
{"formula": "RbSmS2", "space_group": "R-3m", "property": "phonon spectrum", "method": {"name": "harmonic phonons by finite displacements in r²SCAN+rVV10", "program": "Our DFT code for the forces and phonopy 4.13 for the interpolation, with our own scripts for the force constants and sums", "known_error": "In our tests of r²SCAN on insulators without moments, the highest optical frequency at Γ, without any longitudinal shift, was typically 1.3% from the measured one (91 crystals) and the entropy at 298 K 1.2% (62), with nine in ten within about 6 and 4%, but one soft polar mode was 30% too low."}, "notes": ["The force constants are from frozen waves at 8 distinct wavevectors, on a superlattice that is at least 16 Å across.", "The LO–TO splitting is from Born charges and ε∞ found by perturbation theory in our DFT code with r²SCAN.", "The optical frequencies at Γ are without the shift of the longitudinal modes.", "The sums over the modes are given whether or not the crystal survives to each temperature, and leave out anharmonicity and thermal expansion.", "The sums also lack the part of the 4f electrons that are held in the core.", "An instability between the calculated wavevectors could be missed, as could a weak one to a uniform strain.", "The Debye temperature is that of a Debye spectrum with the same mean frequency, and can lie far from the usual one, which rests on the sound waves.", "The dispersion's lines are in the reciprocal axes of the conventional cell, and run from Γ up to the wave that doubles the primitive cell. A point with * is interpolated, which is least sure for the lowest branches, and can make a real mode imaginary. At ζ = 0 the longitudinal modes have their shift for that direction.", "Wavevectors q are in the reciprocal axes of the conventional cell.", "Our tests of these vibrations against measurement had no crystal with a partly filled 4f shell in the core.", "The remaining notes are on the crystal's structure and ground state.", "Sm is calculated as trivalent, with its 4f electrons held in the core, so their moment and levels are left out. Its PAW file is pslibrary's, regenerated with an added f projector that was set by agreement with VASP.", "Sm's empty 4f level may really lie below the conduction band, and narrow the gap.", "The gap in r²SCAN+rVV10 is usually too narrow, unless a real 4f level lies inside it."], "structure": {"cell": {"a": 4.132, "c": 22.868}, "sites": [["Rb", "3a", 0, 0, 0], ["Sm", "3b", 0, 0, 0.5], ["S", "6c", 0, 0, 0.2326]], "relaxed_in": "r²SCAN+rVV10", "starting_structure": "a measured one from the Crystallography Open Database"}, "values": {"has_imaginary_modes": false, "highest_frequency_cm-1": 289, "optical_frequencies_at_gamma_cm-1": [74, 74, 124, 172, 172, 212, 212, 234, 269], "highest_longitudinal_frequency_at_gamma_cm-1": 289, "frequencies_at_zone_boundary_cm-1": {"q = (0, 0, 3/2)": [42, 42, 63, 63, 73, 110, 172, 172, 213, 213, 276, 285], "q = (0, 1/2, 1)": [65, 67, 85, 89, 96, 148, 193, 207, 211, 215, 232, 273], "q = (1/2, 0, 1/2)": [69, 82, 83, 92, 93, 141, 192, 207, 216, 219, 231, 270]}, "dispersion_cm-1": {"(ζ, 0, 0)": {"ζ = 0": [0, 0, 0, 74, 74, 124, 172, 212, 212, 234, 269, 289], "ζ = 3/8*": [67, 75, 79, 88, 99, 132, 189, 206, 209, 228, 236, 275], "ζ = 3/4": [47, 51, 78, 81, 100, 120, 185, 203, 209, 231, 250, 273], "ζ = 9/8*": [43, 50, 65, 68, 76, 113, 176, 208, 211, 211, 268, 280], "ζ = 3/2": [65, 67, 85, 89, 96, 148, 193, 207, 211, 215, 232, 273]}, "(ζ, ζ, 0)": {"ζ = 0": [0, 0, 0, 74, 74, 124, 172, 212, 212, 234, 269, 289], "ζ = 1/6*": [53, 70, 82, 82, 109, 111, 191, 202, 211, 232, 245, 276], "ζ = 1/4": [69, 82, 84, 91, 107, 134, 201, 204, 216, 228, 230, 267], "ζ = 1/3*": [79, 81, 82, 91, 127, 128, 204, 207, 209, 229, 231, 264], "ζ = 1/2": [65, 67, 85, 89, 96, 148, 193, 207, 211, 215, 232, 273]}, "(0, 0, ζ)": {"ζ = 0": [0, 0, 0, 74, 74, 138, 172, 172, 212, 212, 269, 289], "ζ = 3/8*": [14, 14, 23, 73, 73, 135, 172, 172, 213, 213, 270, 289], "ζ = 3/4*": [27, 27, 45, 70, 70, 127, 172, 172, 213, 213, 272, 288], "ζ = 9/8*": [37, 37, 64, 66, 66, 116, 172, 172, 213, 213, 274, 286], "ζ = 3/2": [42, 42, 63, 63, 73, 110, 172, 172, 213, 213, 276, 285]}}, "density_of_states": {"bin_width_cm-1": 20, "percent_of_modes": [0, 1, 4, 16, 16, 6, 5, 1, 1, 6, 19, 12, 2, 8, 1]}, "mean_frequency_cm-1": 156, "mean_frequency_by_element_cm-1": {"Rb": 84, "Sm": 109, "S": 214}, "debye_temperature_of_the_mean_frequency_K": 298, "widest_gap_cm-1": 24, "branch_groups": [{"branches": 6, "range_cm-1": [0, 148], "kinetic_energy_percent": {"Rb": 49, "Sm": 43}}, {"branches": 6, "range_cm-1": [172, 289], "kinetic_energy_percent": {"S": 92}}], "zero_point_energy_meV_per_atom": 28.9, "vibrational_free_energy_meV_per_atom": {"50 K": 28, "100 K": 23, "200 K": 2, "298 K": -30, "600 K": -173, "1000 K": -421}, "vibrational_entropy_J_per_K_mol_atoms": {"50 K": 4.7, "100 K": 13.4, "200 K": 27.0, "298 K": 36.2, "600 K": 53.1, "1000 K": 65.7}, "isochoric_heat_capacity_J_per_K_mol_atoms": {"50 K": 8.6, "100 K": 16.5, "200 K": 22.1, "298 K": 23.6, "600 K": 24.6, "1000 K": 24.8}, "isochoric_specific_heat_at_298_K_J_per_g_K": 0.315, "mean_on_site_force_constant_N_per_m": {"Rb": 39, "Sm": 131, "S": 91}, "rms_displacement_along_one_axis_at_298_K_Å": {"Rb": 0.123, "Sm": 0.088, "S": 0.094}, "rms_displacement_along_one_axis_at_0_K_Å": {"Rb": 0.05, "Sm": 0.036, "S": 0.052}, "rms_displacement_by_axis_at_298_K_Å": {"Rb": {"c": 0.109, "perpendicular to c": 0.129}, "Sm": {"c": 0.096, "perpendicular to c": 0.083}, "S": {"c": 0.095, "perpendicular to c": 0.093}}}, "ground_state": {"method": "r²SCAN+rVV10", "program": "our DFT code", "energy_above_hull_meV_per_atom": 0, "magnetic_order_without_4f_moments": "none"}, "notes_on_the_results": {"notes": ["The zone's boundary is listed only where a wave doubles the cell. The softest mode there has 79% of its kinetic energy on Sm and 21% on S, and moves the atoms mostly perpendicular to c. Sm moves furthest."]}, "run_times": {"this_property": ["Our DFT code, r²SCAN+rVV10 single point, 7 runs (4 atoms, 256 k-points): 10 to 20 s each on 4 vCPUs (AMD EPYC), summing to 2.0 min.", "Our DFT code, r²SCAN+rVV10 single point, 27 runs: from 9 s (8 atoms, 128 k-points) to 24 s (16 atoms, 64 k-points) on 16 vCPUs (AMD EPYC), summing to 7.3 min.", "Our DFT code, r²SCAN DFPT permittivity and Born charges with their ground state (4 atoms, 100 k-points, 240-point k-mesh for the field's response in a reduced basis, 1,120-point k-mesh for the sum of the electric susceptibility): 2.1 min on 4 vCPUs (Intel Xeon 6975P-C).", "phonopy, phonon spectrum and thermal properties from given force constants (4 atoms): 1 s on 4 vCPUs (Intel Xeon).", "phonopy, phonon density of states from given force constants (4 atoms): 1 s on 4 vCPUs (Intel Xeon).", "phonopy, phonon dispersion from given force constants (4 atoms): 2 s on 4 vCPUs (Intel Xeon).", "Together these used 2.2 vCPU-hours."]}}